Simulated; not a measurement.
{"formula": "Sr0.375Ba0.625Gd2O4", "space_group": "Pnma", "property": "random alloy", "of": {"alloy": "Sr1-xBaxGd2O4", "x": 0.625}, "method": {"name": "r²SCAN on a special quasirandom cell of 112 atoms, at 0 K and without the entropy of mixing; the gap is HSE06's without spin–orbit coupling, from that cell's highest filled level to its lowest empty one", "program": "The DFT code, and icet 4.0 for the arrangement", "known_error": "In our tests on crystals other than halides to which it gave 4 to 6 eV, HSE06 missed 14 measured band gaps by 0.4 eV on average, nearly always too narrow, and 28 edges of absorption by as much, either way."}, "notes": ["The gap is that of one small arrangement, whose outermost levels may lie on a few atoms, so it can differ in a larger cell.", "In our tests two codes' mixing energies differed by up to 1.3 meV per atom, which here would be 0.04 eV in the interaction parameter.", "r²SCAN can choose the wrong magnetic order for an end member, or give one to a crystal that really has none.", "The distances are means over each shared site's 8 nearest atoms."], "structure": {"cell": {"a": 10.373, "b": 3.498, "c": 12.189}, "sites": [[{"Sr": 0.375, "Ba": 0.625}, "4c", 0.2525, 0.25, 0.1481], ["Gd", "4c", 0.4225, 0.25, 0.3885], ["Gd", "4c", 0.4232, 0.25, 0.8891], ["O", "4c", 0.015, 0.25, 0.2834], ["O", "4c", 0.122, 0.25, 0.5191], ["O", "4c", 0.2113, 0.25, 0.8305], ["O", "4c", 0.4277, 0.25, 0.5763]], "relaxed_in": "r²SCAN", "starting_structure": "one between the relaxed SrGd2O4 and BaGd2O4, both begun in the structure of SrGd2O4, which is a measured one from the Crystallography Open Database"}, "values": {"band_gap_eV": 4.83, "mixing_energy_meV_per_atom": 4.3, "interaction_parameter_eV_per_shared_site": 0.13, "formation_energy_eV_per_atom": -3.486, "net_spin_moment_μB_per_atom": 0.0, "mean_sizes_of_spin_moments_in_atomic_spheres_μB": {"Gd": 6.84}, "density_g_per_cm3": 7.47, "volume_Å3_per_atom": 15.8, "volume_above_vegards_law_percent": 0.2, "mean_nearest_neighbour_distances_Å": {"Sr–O": 2.75, "Ba–O": 2.81}}, "ground_state": {"method": "r²SCAN", "program": "dft", "energy_above_hull_meV_per_atom": 4}, "notes_on_the_results": {"notes": ["The cell's spins were started in the antiferromagnetic order that was found for BaGd2O4. No other start was tried, so a lower state may exist, and a real alloy's spins may be disordered. The mixing energy is taken from each end member's own lowest state, which for SrGd2O4 is antiferromagnetic.", "The structure is the supercell's average, in SrGd2O4's symmetry, and the atoms lie up to 0.13 Å from its sites. A learned potential took the relaxation's first steps, and DFT finished it.", "The formation energy is relative to bcc Ba, fcc Sr (ferromagnetic in r²SCAN, unlike the real metal; the moments lower that metal by about 8 meV per Sr atom), ferromagnetic hcp Gd and O₂ molecules."]}, "run_times": {"this_property": ["The learned potential PET-OMat, first guess at the structure, which DFT may not use, 2 runs (28 atoms): 11 to 12 s each on 4 vCPUs (AMD EPYC).", "r²SCAN single point, 14 runs (28 atoms, spin-polarised): from 27 s (24 k-points, light settings) to 2.5 min (108 k-points) on 4 vCPUs, summing to 11 min.", "r²SCAN single point, 44 runs (spin-polarised): from 8 s (28 atoms, 24 k-points, light settings) to 61 s (28 atoms, 108 k-points) on 16 vCPUs (AMD EPYC), summing to 11 min.", "r²SCAN relaxation, 2 runs (28 atoms, spin-polarised): 60 s (24 k-points, 5 steps) and 76 s (20 k-points, 6 steps) on 4 vCPUs (Intel Xeon 6975P-C).", "r²SCAN single point with band energies (28 atoms, 108 k-points, bands at 52 k-points, spin-polarised): 5.4 min on 4 vCPUs (Intel Xeon 6975P-C).", "r²SCAN single point with band energies (28 atoms, 108 k-points, bands at 4 k-points, spin-polarised): 36 s on 16 vCPUs (AMD EPYC).", "r²SCAN single point, 12 runs (28 atoms, 24 k-points, spin-polarised): from 31 s (light settings) to 50 s on 4 vCPUs (AMD EPYC), summing to 8.8 min.", "r²SCAN single point, 47 runs (spin-polarised): from 8 s (28 atoms, 24 k-points, light settings) to 6.3 min (112 atoms, 24 k-points) on 16 vCPUs (AMD EPYC), summing to 20 min.", "r²SCAN relaxation, 3 runs (spin-polarised): from 20 s (28 atoms, 12 k-points, 5 steps) to 4.7 min (112 atoms, 8 k-points, 4 steps) on 16 vCPUs (AMD EPYC), summing to 5.4 min.", "r²SCAN single point with band energies, 4 runs (spin-polarised): from 49 s (28 atoms, 108 k-points, bands at 4 k-points) to 22 min (112 atoms, 24 k-points, bands at 55 k-points) on 16 vCPUs (AMD EPYC), summing to 32 min.", "The learned potential PET-OMat, relaxations of the shaken end members, with the choice of their supercell (112 atoms): 45 s on 4 vCPUs (AMD EPYC).", "icet and the learned potential PET-OMat, search for a special quasirandom structure, and its relaxation to start DFT from (112 atoms): 88 s on 4 vCPUs (AMD EPYC).", "HSE06 single point (112 atoms, 2 k-points, spin-polarised): 2.1 min on 32 vCPUs (AMD EPYC).", "Together these used 22 vCPU-hours.", "Its runs, timed or not, include those on its pure end members."]}}